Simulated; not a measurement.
{"title": "SiCl₂(g) + CH₃* → CH₂(SiHCl₂)*, at a surface C atom at a step's edge on otherwise H-covered 4H-SiC(0001) with bilayer steps", "sort": "insertion in a surface bond", "process": "epitaxy on 4H-SiC from the vapour, or its doping, pretreatment or contamination", "equation": "SiCl₂(g) + CH₃* → CH₂(SiHCl₂)*", "surface": "H-covered 4H-SiC(0001) with bilayer steps: the face that ends in Si, with a strip of the top bilayer, four zigzag chains wide, that runs along ⟨11-20⟩ and repeats every eight. The slab is two atomic layers thinner between the strips. The site is at the edge that ends in atoms with one dangling bond each. At the other edge, a top atom of Si is bonded to the lower terrace, and one of C bears two H. The terraces are far narrower than an off-axis wafer's, and only one of the polytype's two sorts of bilayer is on top. Each dangling bond bears H, except at the reacting site. The site is two neighbouring atoms of a step's edge (C and C), of which the first bears CH₃ and the second H. The step takes place at the first of those two atoms. In the equation, * marks a group on the surface.", "molecules": ["dichlorosilylene"], "series": [{"series": "insertion in a surface bond, as the face changes (reaction: SiCl₂(g) + CH₃* → CH₂(SiHCl₂)*; crystal: 4H-SiC; cover of the other sites: H; other atom's group: H)", "what_changes": "the face", "here": "(0001) with bilayer steps, at a surface C atom at a step's edge"}, {"series": "insertion in a surface bond, as the reaction changes (crystal: 4H-SiC; face: (0001) with bilayer steps; cover of the other sites: H; other atom's group: H; at a surface C atom at a step's edge)", "what_changes": "the reaction", "here": "SiCl₂(g) + CH₃* → CH₂(SiHCl₂)*"}], "method": {"slab": "The slab has 6 atomic layers, and was built at the bulk's r²SCAN+rVV10 lattice constants. Its lowest two layers are held, as is the underside's ending of H. The top's reconstruction and cover were chosen, and weren't tested against others. For this record DFT relaxed all but the 96 held atoms of the slab's 227 (Si₈₀C₈₁H₆₆), in a periodic cell of 12.30 by 21.30 Å at 90° (2.62 nm²) that is 25 Å high.", "dft": "Plane-wave PAW DFT in our DFT code, with a cutoff of 510 eV (around which the plane waves fade out), the single k-point (0.25, 0.25), Gaussian smearing of 0.02 eV and a dipole correction. Each gas is one molecule in a box, at the same cutoff. Structures were converged on r²SCAN+rVV10's own forces, to 0.03 eV/Å unless a doubt says otherwise, by our optimiser, in which a learned potential only chooses the next point. Each energy is then a single point with a search for lower electronic states, magnetic ones included. The values in HSE06-D3(BJ), rev-vdW-DF2, RPBE and ωB97M-V are such single points on r²SCAN+rVV10's structures, and not those methods' own minima or saddles. RPBE has no dispersion term, so can put a state that dispersion binds, as it does a large adsorbed molecule, far too high.", "search": "Paths were searched with the potential PET-MAD (PET-MAD-S 1.6, learned from r²SCAN without spin), with D3(BJ) added. From 3 choices of reacting atoms it relaxed 112 poses with the bonds half made, tried to climb from 17 of them to saddles, and drove the bonds from 10 other starts, and found 10 paths, repeats included. 4 of the lowest paths were then tried in DFT. The record gives one that runs downhill from the gas if there is one, and otherwise the lowest, preferring those without side reactions. Each saddle has a negative curvature in DFT, and was followed down on both sides. A lower path, or another reaction altogether, may exist. Any barrier between the gas and the path's start wasn't searched for in DFT.", "clusters": "A value “on a cluster” is the slab's in ωB97M-V, plus the named method's less ωB97M-V's on C2H6Cl2Si, which is cut from each structure around the reacting atoms, with H on its 3 cut bonds. A gas is its own cluster. Those runs are our DFT code's, all-electron and scalar-relativistic, with the functionals in x2c-TZVPPall with added diffuse functions, and with no counterpoise correction. CCSD(T) is on restricted Hartree–Fock orbitals, with a frozen core and frozen natural orbitals, in x2c-TZVPPall, and MP2 adds the step to x2c-QZVPPall with diffuse functions, without extrapolating. Whatever the cluster leaves out, such as most of a molecule's binding by dispersion, stays the hybrid's. As a test of the cut, the change from r²SCAN+rVV10 to ωB97M-V in the barrier differs by 0.10 eV between cluster and slab, or 5% of that value.", "zero_point_terms": "They are harmonic, from the vibrations of 8 atoms at and around the reacting bonds, with all the others held. Each is for r²SCAN+rVV10's own states, and needn't suit a method whose value is between others.", "warnings": "The optimiser's points go through the program's interface for dynamics, which can warn of a trajectory's energy whenever the search jumps to an unrelated structure. A real change of electronic state at a given structure shows against its single point, and is then listed as a doubt."}, "known_errors": ["This sort of step hasn't been checked against measurements. Where 17 of our saddles' energies from the gas were set against experiments, mostly for small molecules on silicon and metals, r²SCAN+rVV10 was off by 0.38 eV on average (70% of their mean size), and too low in 16. On the same structures the error was 0.30 eV (55%) in rev-vdW-DF2, 0.28 eV (51%) in RPBE.", "In 94 random steps of this kind, a second search with two to four times the tries found a path more than 0.1 eV lower, or one with no barrier, in 6, where barriers averaged 1.0 eV. Six slower ones hadn't ended, and neither search can find a mechanism that wasn't among its routes.", "On our structures, mostly of non-metals, VASP's single points repeated 133 of r²SCAN+rVV10's barriers to 0.008 eV on average (1% of their mean size), and 159 reaction energies to 0.012 eV (1%). A finer k-mesh moved such values by under 0.01 eV on average (under 1%), and by 0.17 eV at most.", "Energies are electronic ones, extrapolated to no smearing, with no zero-point, thermal or entropy terms and no spin–orbit coupling. They hold for this slab and coverage, and the slab's size wasn't varied for this case."], "reacting_bonds": {"site_and_mechanism": "the Si atom enters the C–H bond", "bonds_to_form": ["Si228–C224", "Si228–H226"], "bonds_to_break": ["C224–H226"]}, "outcome": "One saddle was found on the path.", "values": [{"quantity": "barrier", "definition": "The energy of the saddle less that of the adsorbed complex. The path itself starts 0.20 eV above the latter, and no barrier between those two was calculated.", "eV": {"r²SCAN+rVV10": 1.98, "CCSD(T) on a cluster": 2.16, "HSE06-D3(BJ)": 2.17, "rev-vdW-DF2": 2.02, "RPBE": 2.08, "ωB97M-V": 2.39}, "agreement": "The slab's 4 methods with dispersion span 0.41 eV, or 21% of r²SCAN+rVV10's value.", "zero_point_term_to_add_eV": {"r²SCAN+rVV10": -0.12}}, {"quantity": "saddle's energy from the gas", "definition": "The energy of the saddle less that of the reactants apart. It's negative where the saddle lies below the gas's level.", "eV": {"r²SCAN+rVV10": 1.47, "CCSD(T) on a cluster": 1.74, "HSE06-D3(BJ)": 1.54, "rev-vdW-DF2": 1.56, "RPBE": 2.17, "ωB97M-V": 1.97}, "agreement": "The slab's 4 methods with dispersion agree on the sign, and span 0.50 eV, or 34% of r²SCAN+rVV10's value. RPBE, without dispersion, has the same sign as r²SCAN+rVV10.", "zero_point_term_to_add_eV": {"r²SCAN+rVV10": -0.1}}, {"quantity": "reverse barrier", "definition": "The energy of the saddle less that of the path's end.", "eV": {"r²SCAN+rVV10": 3.09, "CCSD(T) on a cluster": 3.28, "HSE06-D3(BJ)": 3.22, "rev-vdW-DF2": 2.85, "RPBE": 2.88, "ωB97M-V": 3.43}, "agreement": "The slab's 4 methods with dispersion span 0.58 eV, or 19% of r²SCAN+rVV10's value.", "zero_point_term_to_add_eV": {"r²SCAN+rVV10": -0.09}}, {"quantity": "largest rise", "definition": "Each method's own largest rise from one state to a later one, between the reactants and the products, among the states that it calculated. In r²SCAN+rVV10 it's from the adsorbed complex to the saddle.", "eV": {"r²SCAN+rVV10": 1.98, "CCSD(T) on a cluster": 2.16, "HSE06-D3(BJ)": 2.17, "rev-vdW-DF2": 2.02, "RPBE": 2.17, "ωB97M-V": 2.39}, "agreement": "The slab's 4 methods with dispersion span 0.41 eV, or 21% of r²SCAN+rVV10's value.", "zero_point_term_to_add_eV": {"r²SCAN+rVV10": -0.12}}, {"quantity": "adsorption energy", "definition": "The energy of the adsorbed complex less that of the reactants apart. It's negative where the gas binds, before it reacts. Only places near the reacting sites were searched.", "eV": {"r²SCAN+rVV10": -0.51, "CCSD(T) on a cluster": -0.42, "HSE06-D3(BJ)": -0.64, "rev-vdW-DF2": -0.46, "RPBE": 0.09, "ωB97M-V": -0.43}, "agreement": "The slab's 4 methods with dispersion agree on the sign, and span 0.21 eV, or 41% of r²SCAN+rVV10's value. RPBE, without dispersion, has the opposite sign to r²SCAN+rVV10.", "zero_point_term_to_add_eV": {"r²SCAN+rVV10": 0.03}}, {"quantity": "reaction energy", "definition": "The energy of the path's end less that of the reactants apart. It's negative where the step releases energy. The product is the minimum in which this path ends, and may not be the lowest.", "eV": {"r²SCAN+rVV10": -1.62, "CCSD(T) on a cluster": -1.54, "HSE06-D3(BJ)": -1.69, "rev-vdW-DF2": -1.29, "RPBE": -0.72, "ωB97M-V": -1.46}, "agreement": "The slab's 4 methods with dispersion agree on the sign, and span 0.40 eV, or 25% of r²SCAN+rVV10's value. RPBE, without dispersion, has the same sign as r²SCAN+rVV10.", "zero_point_term_to_add_eV": {"r²SCAN+rVV10": -0.01}}], "rate_constants": {"about": "log₁₀ of rates in s⁻¹ over one saddle at one site, by harmonic transition-state theory. Each takes its method's energies, and r²SCAN+rVV10's quantum vibrations of the atoms that the zero-point terms cover, with those under 50 cm⁻¹ raised to that. The spread is that of the methods with dispersion. It isn't the whole error, since tunnelling, other paths, anharmonic motion and the other atoms' entropy are left out. None is given where a barrier is too low for the theory, or from a molecule that the method binds by under 3kT. They haven't been checked against measurements, and aren't rates of growth or etching.", "tables": [{"of": "From the gas over the saddle. It's for a free site and an ideal gas at 1 Torr, and holds while adsorbed molecules mostly desorb again. None is given where they would mostly fill the site.", "rates": [{"celsius": 1100, "log10_per_second": {"r²SCAN+rVV10": -3.6, "CCSD(T) on a cluster": -4.6, "HSE06-D3(BJ)": -3.9, "rev-vdW-DF2": -3.9, "RPBE": -6.2, "ωB97M-V": -5.4}, "spread_in_decades": 1.8}, {"celsius": 1350, "log10_per_second": {"r²SCAN+rVV10": -2.7, "CCSD(T) on a cluster": -3.5, "HSE06-D3(BJ)": -2.9, "rev-vdW-DF2": -2.9, "RPBE": -4.8, "ωB97M-V": -4.2}, "spread_in_decades": 1.5}, {"celsius": 1600, "log10_per_second": {"r²SCAN+rVV10": -2.0, "CCSD(T) on a cluster": -2.7, "HSE06-D3(BJ)": -2.1, "rev-vdW-DF2": -2.2, "RPBE": -3.8, "ωB97M-V": -3.3}, "spread_in_decades": 1.3}]}, {"of": "From the adsorbed complex over the saddle. The molecule can desorb instead, so this doesn't rank gases by how readily they react.", "rates": [{"celsius": 1100, "log10_per_second": {"r²SCAN+rVV10": 5.7, "CCSD(T) on a cluster": 5.0, "HSE06-D3(BJ)": 4.9, "rev-vdW-DF2": 5.5, "RPBE": null, "ωB97M-V": 4.1}, "spread_in_decades": 1.6}, {"celsius": 1350, "log10_per_second": {"r²SCAN+rVV10": 6.7, "CCSD(T) on a cluster": null, "HSE06-D3(BJ)": 6.1, "rev-vdW-DF2": 6.6, "RPBE": null, "ωB97M-V": null}}, {"celsius": 1600, "log10_per_second": {"r²SCAN+rVV10": 7.5, "CCSD(T) on a cluster": null, "HSE06-D3(BJ)": 7.0, "rev-vdW-DF2": null, "RPBE": null, "ωB97M-V": null}}]}, {"of": "Backwards from the path's end over the saddle.", "rates": [{"celsius": 1100, "log10_per_second": {"r²SCAN+rVV10": 2.7, "CCSD(T) on a cluster": 2.0, "HSE06-D3(BJ)": 2.2, "rev-vdW-DF2": 3.5, "RPBE": 3.4, "ωB97M-V": 1.4}, "spread_in_decades": 2.1}, {"celsius": 1350, "log10_per_second": {"r²SCAN+rVV10": 4.4, "CCSD(T) on a cluster": 3.8, "HSE06-D3(BJ)": 4.0, "rev-vdW-DF2": 5.1, "RPBE": 5.0, "ωB97M-V": 3.3}, "spread_in_decades": 1.8}, {"celsius": 1600, "log10_per_second": {"r²SCAN+rVV10": 5.7, "CCSD(T) on a cluster": 5.2, "HSE06-D3(BJ)": 5.3, "rev-vdW-DF2": 6.3, "RPBE": 6.2, "ωB97M-V": 4.7}, "spread_in_decades": 1.6}]}]}, "states": {"about": "All of these are r²SCAN+rVV10's, unless a key names another method. An atom's number is its place in the cell, and a bonded neighbour is any atom within about 1.3 times the sum of the covalent radii, which at a saddle can be a mere contact. Energies count from the surface before the step, with any arriving gas far away. An imaginary wavenumber is from DFT's curvature along a direction that the optimiser's model gave, so its size is a lower limit. Stiff vibrations are the harmonic ones above 1300 cm⁻¹, of the atoms around the reacting bonds alone. Bader's charges are left out where their basins were doubtful, and on a slab with covalent bonds between like atoms, where their signs can mislead. Löwdin's are on another scale, and are too positive by the electrons that their orbitals miss, as their mean shows. A slab's gap and edges are those of the whole thin slab at its k-points, surface states and underside included, so they aren't the material's own. Those points omit Γ, so they can overstate even the slab's gap, and serve only to compare states. Where a molecule has no bound empty level, its LUMO is a state of its box. The dipole is the whole cell's, and is positive where its positive end is on top.", "in_order": [{"state": "the surface before the step", "is": "a minimum", "lengths_Å": {"C224–H226": 1.09}, "stiff_vibrations_per_cm": [1402, 1486, 1499, 3018, 3093, 3123], "bonded_neighbours_Å": {"C224": "H227 1.09, H225 1.09, H226 1.09, C30 1.56", "H226": "C224 1.09"}, "loewdin_charges_e": {"C224": -0.44, "H226": 0.2, "mean of all atoms": 0.04}, "gap_eV": {"r²SCAN+rVV10": 3.36, "HSE06-D3(BJ)": 3.98}, "band_edges_from_the_vacuum_eV": {"r²SCAN+rVV10": {"highest_filled": -5.92, "lowest_empty": -2.56}, "HSE06-D3(BJ)": {"highest_filled": -6.31, "lowest_empty": -2.32}}, "dipole_e_Å": -2.35}, {"state": "the arriving gas", "is": "a molecule of SiCl₂", "bonded_neighbours_Å": {"Si228": "Cl229 2.08, Cl230 2.08"}, "loewdin_charges_e": {"Si228": 0.6, "mean of all atoms": 0.06}, "homo_lumo_gap_eV": {"r²SCAN+rVV10": 3.3, "HSE06-D3(BJ)": 4.12}}, {"state": "the adsorbed complex", "is": "a minimum off the path, the lowest that was found with the gas whole, which may lie at another site", "energy_eV": -0.51, "lengths_Å": {"Si228–H208": 1.97, "Si228–Si16": 3.41}, "stiff_vibrations_per_cm": [1406, 1484, 1497, 3023, 3094, 3128], "bonded_neighbours_Å": {"Si16": "H208 1.56, C32 1.86, C31 1.86, C28 1.88", "H208": "Si16 1.56", "Si228": "Cl230 2.12, Cl229 2.12"}, "loewdin_charges_e": {"Si16": 1.06, "H208": -0.13, "Si228": 0.54, "mean of all atoms": 0.04}, "gap_eV": {"r²SCAN+rVV10": 3.09, "HSE06-D3(BJ)": 3.75}, "dipole_e_Å": -2.61}, {"state": "the path's start", "is": "a minimum", "energy_eV": -0.31, "lengths_Å": {"Si228–C224": 3.41, "Si228–H226": 2.8, "C224–H226": 1.1}}, {"state": "the saddle", "is": "a saddle", "energy_eV": 1.47, "lengths_Å": {"Si228–C224": 2.34, "Si228–H226": 1.48, "C224–H226": 1.82}, "angles_deg": {"H226–C224–Si228": 39, "C224–H226–Si228": 90}, "imaginary_wavenumber_per_cm": 1093, "stiff_vibrations_per_cm": [1441, 2217, 3063, 3142], "bonded_neighbours_Å": {"C224": "H225 1.09, H227 1.09, C30 1.53, Si228 2.34", "H226": "Si228 1.48", "Si228": "H226 1.48, Cl229 2.06, Cl230 2.06, C224 2.34"}, "loewdin_charges_e": {"C224": -0.4, "H226": 0.05, "Si228": 0.67, "mean of all atoms": 0.04}, "gap_eV": {"r²SCAN+rVV10": 2.3, "HSE06-D3(BJ)": 2.87}, "dipole_e_Å": -2.55}, {"state": "the path's end", "is": "a minimum", "energy_eV": -1.62, "lengths_Å": {"Si228–C224": 1.88, "Si228–H226": 1.47, "C224–H226": 2.9}, "stiff_vibrations_per_cm": [1436, 2281, 3015, 3067], "bonded_neighbours_Å": {"C224": "H227 1.09, H225 1.10, C30 1.57, Si228 1.88", "H226": "Si228 1.47", "Si228": "H226 1.47, C224 1.88, Cl229 2.06, Cl230 2.06"}, "loewdin_charges_e": {"C224": -0.56, "H226": -0.08, "Si228": 1.04, "mean of all atoms": 0.04}, "gap_eV": {"r²SCAN+rVV10": 3.36, "HSE06-D3(BJ)": 3.98}, "dipole_e_Å": -2.59}]}, "structures": {"about": "Positions in Å of the reacting groups and the atoms that hold them, with the vacuum along +z. The slab is periodic in its plane, so two bonded atoms may be printed a cell apart. The minima and saddles are r²SCAN+rVV10's.", "the path's start": "C30 4.60 9.65 12.21; C224 4.58 10.90 13.13; H225 3.61 11.41 13.14; H226 4.77 10.59 14.17; H227 5.32 11.65 12.86; Si228 6.18 12.46 15.70; Cl229 5.15 14.03 14.82; Cl230 7.96 12.49 14.59", "the saddle": "C30 4.60 9.65 12.22; C224 4.52 10.93 13.05; H225 3.52 11.36 13.12; H226 4.42 10.16 14.70; H227 5.23 11.71 12.80; Si228 5.09 11.35 15.28; Cl229 4.15 13.17 15.10; Cl230 7.11 11.64 14.99", "the path's end": "C30 4.61 9.65 12.22; C224 4.50 10.95 13.09; H225 3.46 11.29 13.14; H226 4.72 9.96 15.80; H227 5.02 11.80 12.65; Si228 5.01 11.07 14.90; Cl229 3.96 12.70 15.58; Cl230 7.01 11.54 15.08"}, "run_times": ["relaxations with the learned potential PET-MAD and D3(BJ) (227 atoms): 56 s on 8 vCPUs (AMD EPYC).", "search for the step's paths with the learned potential PET-MAD and D3(BJ) (230 atoms): 4,788 s on 16 vCPUs (AMD EPYC).", "r²SCAN+rVV10 relaxation in our DFT code, with the learned potential PET-MAD choosing the steps, 4 runs (227 to 230 atoms): 98 to 869 s each on 16 vCPUs (AMD EPYC, Intel Xeon).", "r²SCAN+rVV10 single point in our DFT code, with a search for lower electronic states, 7 runs (227 to 230 atoms): 146 to 1,012 s each on 16 vCPUs (AMD EPYC, Intel Xeon).", "r²SCAN+rVV10 relaxation of a molecule in our DFT code, with the learned potential PET-MAD choosing the steps (3 atoms): 15 s on 8 vCPUs (AMD EPYC).", "r²SCAN+rVV10 single point of a molecule in our DFT code, with a search for lower electronic states (3 atoms): 24 s on 8 vCPUs (AMD EPYC).", "r²SCAN+rVV10 search for saddles and their ends in our DFT code, with the learned potential PET-MAD choosing the steps (230 atoms): 4,064 s on 16 vCPUs (Intel Xeon).", "rev-vdW-DF2 single point of a molecule in our DFT code, with a search for lower electronic states (3 atoms): 11 s on 8 vCPUs (AMD EPYC).", "RPBE single point of a molecule in our DFT code, with a search for lower electronic states (3 atoms): 6 s on 8 vCPUs (AMD EPYC).", "HSE06-D3(BJ) single point of a molecule in our DFT code, with a search for lower electronic states (3 atoms): 16 s on 8 vCPUs (AMD EPYC).", "ωB97M-V single point of a molecule in our DFT code, with a search for lower electronic states (3 atoms): 31 s on 8 vCPUs (AMD EPYC).", "rev-vdW-DF2 single point in our DFT code, with a search for lower electronic states (227 atoms): 102 s on 16 vCPUs (AMD EPYC).", "RPBE single point in our DFT code, with a search for lower electronic states (227 atoms): 347 s on 16 vCPUs (Intel Xeon).", "HSE06-D3(BJ) single point in our DFT code, with a search for lower electronic states (227 atoms): 1,651 s on 16 vCPUs (Intel Xeon).", "a run of our DFT code that needed more memory, 2 runs (227 to 230 atoms): 1,346 to 1,942 s each on 16 vCPUs (AMD EPYC, Intel Xeon).", "ωB97M-V single point in our DFT code, with a search for lower electronic states (227 atoms): 3,578 s on 32 vCPUs (AMD EPYC 9755).", "rev-vdW-DF2 single points on 3 structures in our DFT code, with a search for lower electronic states (230 atoms): 938 s on 16 vCPUs (Intel Xeon).", "RPBE single points on 3 structures in our DFT code, with a search for lower electronic states (230 atoms): 420 s on 16 vCPUs (Intel Xeon).", "HSE06-D3(BJ) single points on 3 structures in our DFT code, with a search for lower electronic states (230 atoms): 4,289 s on 16 vCPUs (Intel Xeon).", "ωB97M-V single points on 3 structures in our DFT code, with a search for lower electronic states (230 atoms): 14,560 s on 32 vCPUs (AMD EPYC 9755).", "r²SCAN+rVV10 force constants by finite differences in our DFT code, 4 runs (227 to 230 atoms): 1,180 to 2,533 s each on 16 vCPUs (AMD EPYC, Intel Xeon, Intel Xeon 6975P-C).", "r²SCAN+rVV10 force constants by finite differences in our DFT code (3 atoms): 42 s on 8 vCPUs (AMD EPYC).", "single points of a molecule or a capped cluster in HSE06-D3(BJ), ωB97M-V, r²SCAN+rVV10, in a triple-zeta basis, in our DFT code, 5 runs (3 to 11 atoms): 6 to 10 s each on 8 vCPUs (AMD EPYC, AMD EPYC 9755).", "CCSD(T) of a molecule or a capped cluster in a triple-zeta basis, with MP2 in a quadruple-zeta one, in our DFT code, 5 runs (3 to 11 atoms): 11 to 149 s each on 8 vCPUs (AMD EPYC 9755, Intel Xeon)."]}